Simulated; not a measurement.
{"formula": "CdAlRhO4", "space_group": "P4_122", "property": "refractive index and optical absorption", "method": {"name": "r²SCAN by independent particles, moved to HSE06's gap, without excitons, local fields, phonons or spin–orbit coupling", "program": "dft", "known_error": "In our tests on 54 crystals with direct gaps over 1.2 eV, it missed the refractive index measured below the gap by 3% on average, while Abbe numbers were about a quarter too high, and absorption near the edge was often only half the measured."}, "notes": ["If this gap lies between the filled and the empty d levels of Rh, excitations within that shell can absorb light far below it.", "The onsets share the error of HSE06's gap. In our tests on 13 compounds of Ru, Rh or Os without moments, to which it gave under 2.3 eV, HSE06's gap was always wider than the measured one, by 0.35 eV on average.", "The remaining notes are on the crystal's structure and ground state.", "The gap of an oxide of Zn, Cd, In or tetravalent Sn in r²SCAN is often half the real one."], "values": {"refractive_index_at_long_wavelengths": 2.14, "electronic_permittivity": 4.57, "refractive_index_at_589_nm": 2.21, "birefringence_at_long_wavelengths": 0.003, "birefringence_at_589_nm": 0.006, "abbe_number": 21, "onset_of_direct_absorption_at_1_per_μm_eV": 3.73, "onset_above_band_gap_eV": 0.29, "onset_of_direct_absorption_at_10_per_μm_eV": 3.97, "direct_absorption_at_589_nm_per_μm": 0, "efficiency_of_an_ideal_solar_cell_0.5_μm_thick_by_direct_absorption_percent": 0.5}, "structure": {"cell": {"a": 6.059, "c": 8.548}, "sites": [["Cd", "4c", 0.2623, 0.2623, 0.375], ["Al", "4a", 0, 0.2315, 0], ["Rh", "4b", 0.5, 0.2311, 0], ["O", "8d", 0.0202, 0.2322, 0.775], ["O", "8d", 0.2341, 0.4427, 0.9871]], "relaxed_in": "r²SCAN", "starting_structure": "a calculated one from the Open Quantum Materials Database"}, "ground_state": {"method": "r²SCAN", "program": "dft", "energy_above_hull_meV_per_atom": 0, "magnetic_order": "none"}, "notes_on_the_results": {"notes": ["Every transition is moved up by 1.47 eV, which makes the least direct gap 3.48 eV, as in HSE06. The band gap in HSE06 is 3.44 eV, and without phonons nothing is absorbed between the two.", "The transition across r²SCAN's least direct gap, at Γ, is forbidden or nearly so: its Kane energy 2|p|²/m is under 0.01 eV. The first transition at that point whose mean Kane energy is 1 eV or more lies 1.60 eV higher.", "The polarisations' onsets lie close together: their spread, from where one reaches 1 per μm to where all do, is 0.03 eV.", "Up to 10 eV, the mean ε₂, smoothed by 0.1 eV, has peaks of 2.6 at 4.4 eV and 8.1 at 6.9 eV."]}, "run_times": {"this_property": ["HSE06 single point with band energies (28 atoms, 32 k-points, bands at 1 k-point): 37 s on 16 vCPUs (AMD EPYC).", "r²SCAN single point with independent-particle optics (28 atoms, 64 k-points, 221 bands, k·p interpolation between the k-points): 2.0 min on 4 vCPUs (AMD EPYC).", "r²SCAN single point with independent-particle optics (28 atoms, 64 k-points, 1 k-point for the optics, 58 empty bands): 41 s on 4 vCPUs (AMD EPYC).", "Together these used 21 vCPU-minutes."]}}